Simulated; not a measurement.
{"formula": "TiCo3", "space_group": "R-3m", "property": "relaxed structure and formation energy", "method": {"name": "r²SCAN", "program": "dft", "known_error": "On magnetic metals in our tests, it missed measured formation enthalpies by 0.08 eV per atom and volumes by 2% on average. Its competing phases and elements may have used any of our builds. Put on one zero, their energies agreed within 0.13 meV per atom in nine of ten, but about one magnetic run in fifty ended in another state."}, "notes": ["A learned potential took the relaxation's first steps, and DFT finished it. No distortion of lower symmetry was looked for, except any that an order of spins or orbitals brings, so the crystal may be unstable against one.", "The hull is built from a list of measured and predicted phases of these elements, in the same method. Most of those were relaxed by a learned potential and then loosely by DFT, which in a few left the potential's cell as it was.", "In our tests the cohesive energies of 22 transition metals missed by 0.4 eV per atom on average, and a compound carries its elements' errors in proportion.", "The states at the Fermi level are averaged over about 0.1 eV.", "A label such as Ti1 counts that element's sites, in the structure's order.", "The formation energy is relative to ω-Ti (lower in r²SCAN than its usual form) and ferromagnetic fcc Co (lower in r²SCAN than its usual form).", "r²SCAN puts the magnetic metals Cr, Fe and Co too low in energy beside many of their compounds, so one that has been made can seem unstable, most of all where that element is among its competing phases. In our tests, the formation energies of CoSb, Co₂P, Zr₂Co, HfCo₂, FeGe, FeSi and Cr₃Si lay about 0.1 to 0.2 eV per atom above measured ones, but those of Pt's alloys with Cr or Fe (CrPt₃, FePt, FePt₃ and Fe₃Pt) lay about as far below.", "r²SCAN can give a metal moments that are too large, or that the real one lacks, and can choose the wrong order."], "structure": {"cell": {"a": 5.068, "c": 18.799}, "sites": [["Ti", "3a", 0, 0, 0], ["Ti", "6c", 0, 0, 0.2182], ["Co", "9e", 0.5, 0, 0], ["Co", "18h", 0.1607, 0.8393, 0.5574]], "relaxed_in": "r²SCAN", "before_relaxation": {"source": "a calculated one from the Alexandria database", "space_group": "R-3m", "cell": {"a": 5.107, "c": 18.699}, "sites": [["Ti", "3a", 0, 0, 0], ["Ti", "6c", 0, 0, 0.2221], ["Co", "9e", 0.5, 0, 0], ["Co", "18h", 0.1618, 0.8382, 0.5557]]}}, "values": {"formation_energy_eV_per_atom": -0.138, "energy_above_hull_meV_per_atom": 66, "cohesive_energy_eV_per_atom": 4.85, "band_gap_eV": 0.0, "states_at_fermi_level_per_eV_per_atom": 0.8, "unenhanced_sommerfeld_coefficient_mJ_per_K2_per_mol_of_atoms": 1.88, "density_g_per_cm3": 8.03, "volume_Å3_per_atom": 11.62, "magnetic_order": "ferrimagnetic", "kind_of_order_is_decided_in_this_method": true, "net_moment_μB_per_formula_unit": 3.01, "dimensions_of_bonding": 3, "is_polar": false, "nearest_neighbours_Å": {"Co–Co": 2.44, "Ti–Co": 2.53}, "neighbours": {"Ti1": "12 Co (6 at 2.53 and 6 at 2.55 Å) [cuboctahedron]", "Ti2": "12 Co (6 at 2.54, 3 at 2.55 and 3 at 2.61 Å) [anticuboctahedron]", "Co1": "8 Co (4 at 2.51 and 4 at 2.53 Å) and 4 Ti (2 at 2.53 and 2 at 2.61 Å) [cuboctahedron]", "Co2": "8 Co at 2.44 to 2.62 Å and 4 Ti (2 at 2.54 and 2 at 2.55 Å) [anticuboctahedron]"}, "shortest_distances_of_other_pairs_Å": {"Ti–Ti": 3.51}, "lowest_mixture_of_other_formulas": [{"formula": "TiCo", "space_group": "Pm-3m", "share_of_atoms": 0.5, "formation_energy_eV_per_atom": -0.408, "structure_is_from": "the Materials Project"}, {"formula": "Co", "share_of_atoms": 0.5}], "energy_above_that_mixture_meV_per_atom": 66}, "measured": ["Measured on TiCo3 (Pm-3m): volume 11.38 Å³/atom (diffraction)."], "notes_on_the_results": {"notes": ["Another structure of this formula, a measured one (COD 1523987) in space group Pm-3m, lies 22 meV per atom below the crystal. That structure has a formation energy of −0.160 eV per atom and 11.5 Å³ per atom, and is listed with 4 atoms in its primitive cell. On its own mesh of k-points, that structure's gap is zero in r²SCAN."]}, "run_times": {"relaxation_and_ground_state": ["The learned potential PET-OMat, first guess at the structure, which DFT may not use (12 atoms): 7 s on 4 vCPUs (Intel Xeon).", "r²SCAN single point, 2 runs (12 atoms, spin-polarised): 28 s (108 k-points) and 54 s (245 k-points, light settings) on 4 vCPUs (Intel Xeon).", "r²SCAN relaxation, 2 runs (12 atoms, 320 k-points, spin-polarised): 16 s (8 steps) and 66 s (10 steps) on 16 vCPUs (Intel Xeon).", "r²SCAN single point, 13 runs (12 atoms, light settings): from 10 s (245 k-points) to 1.8 min (245 k-points, spin-polarised) on 4 vCPUs (Intel Xeon), summing to 9.3 min.", "r²SCAN single point, 54 runs (spin-polarised): from 6 s to 88 s (both of those: 12 atoms, 245 k-points, light settings) on 16 vCPUs, summing to 16 min.", "r²SCAN single point with band energies (12 atoms, 700 k-points, bands at 168 k-points, spin-polarised): 27 s on 16 vCPUs (Intel Xeon).", "Together these used 5.5 vCPU-hours."]}}